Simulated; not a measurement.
{"fragment": "AlH2F", "formula": "AlH2F", "face": "NiAl(100)", "about": "Part of a network of reactions for the thermal atomic layer deposition of NiAl on itself. The slab was cut from the crystal at rev-vdW-DF2's lattice (a = 2.881 Å), and is 8.6 Å thick, with its lowest 57% of atoms held and Al outermost. In rev-vdW-DF2 its surface energy is 26% above that of the lowest face that was tried, (110), at chemical potentials midway between those of the film's equilibria with its two neighbouring solids. In rev-vdW-DF2's tests of this slab with Cl, CO and an adatom, a finer k-mesh than the energies' moved an energy of adsorption by up to 0.02 eV (1.4%), a wider cell (where the site was the same) by 0.007 eV (0.4%), and more held layers by 0.03 eV (1.9%), where the percentages are of those energies' mean size.", "method": "Plane-wave PAW DFT. rev-vdW-DF2 made the structures and vibrations, from starts that learned potentials proposed, and r²SCAN+rVV10, optB88-vdW and RPBE are single points on those structures. optB88-vdW is close kin to rev-vdW-DF2, so their agreement shows little, and RPBE has no dispersion, so it binds large fragments too weakly. A star marks what is adsorbed. Each fragment is alone in its cell on a clean face, where a film that grows is crowded and rough. Energies are electronic, with no zero-point energy unless they say so. The slab is Al48Ni36, with its lowest 48 atoms held, in a cell of 1.00 nm² by 25 Å, with a dipole correction. Its k-mesh is 2×2 shifted for structures and 3×3 shifted for energies, which are extrapolated from a Gaussian smearing of 0.2 eV. Each energy had a search for lower electronic states. rev-vdW-DF2's also tested for a magnet, and the other methods have spin only where it found one. Free molecules and solids were relaxed in rev-vdW-DF2 too, in cells and meshes of their own, and each method has one cutoff for them and the slab. Atoms count as bonded within 1.22 times the sum of their covalent radii plus 0.1 Å, and hollows of different stacking aren't told apart. Wavenumbers are with the slab held still, so by the reduced mass the stretch of a bond to one of its atoms is too low, by up to about half where that atom is much the lighter.", "search": "The learned potential PET-MAD relaxed 40 starts, which were made by docking it at random sites. It then tried 16 changes to the lowest. Another learned potential relaxed 96 more starts. DFT relaxed 5 of the proposed structures.", "known_errors": ["Against 9 binding energies of H, O and small molecules on Ru, Rh and Ir, derived from measurements, the mean absolute error was 0.33 eV (29% of the mean size) in rev-vdW-DF2, 0.49 (43%) in r²SCAN+rVV10, 0.33 (29%) in optB88-vdW and 0.29 (25%) in RPBE. In rev-vdW-DF2, all of them were too strong. RPBE's error is mostly that of NH₃ and two alkanes, which it binds too weakly or not at all. In rev-vdW-DF2, 7 differences between them of over 0.2 eV (0.61 on average) were 25% off, and 100% had the right sign. So rev-vdW-DF2 missed our pass mark (0.2 eV and 25%, with differences under 50% off and 85% right in sign). Trends between faces are barely tested. No measured case had a halogen, a precursor or a large ligand, or was on Mo or a compound.", "In all 26 whole reactions that were checked against tabulated enthalpies (of metal halides, carbonyls and RuO₄), all four methods put the way from the gaseous precursor to the film too far uphill, by a mean 1.6 to 1.9 eV a molecule (47% to 57% of the mean size). Their spread doesn't show this error, and how it's shared among the steps is unknown.", "A random 75 early fragments were searched again, about three times as hard and from another seed. In rev-vdW-DF2 that found a state over 0.1 eV lower (3% of a mean formation energy) in 6 of them, by at most 0.8 eV. The larger ones among them had had about 50 to 65 starts on PET-MAD, where later ones have 112."], "first_starts_that_became_something_else_on_PET-MAD": {"AlHF* + H*": 3}, "adsorption_energy_eV": {"reaction": "AlH2F(g) → AlH2F*", "rev-vdW-DF2": -2.59, "r²SCAN+rVV10": -2.94, "optB88-vdW": -2.57, "RPBE": -2.19, "range": "0.75 eV, 29% of their mean size (0.37 eV without RPBE)", "signs": "agree"}, "formation_energy_eV": {"reaction": "Al(solid) + HF(g) + 0.5 H2(g) → AlH2F*", "rev-vdW-DF2": -3.03, "r²SCAN+rVV10": -3.26, "optB88-vdW": -3.24, "RPBE": -2.6, "range": "0.66 eV, 22% of their mean size (0.23 eV without RPBE)", "signs": "agree"}, "desorption": {"about": "Whole, by detailed balance with an ideal gas, assuming that every collision sticks with no barrier, on 15 sites a nm². It may react sooner. The adsorbate's atoms vibrate harmonically on a rigid slab, with imaginary modes and those under 50 cm⁻¹ raised to that, which understates the entropy of what is loosely bound.", "°C": [200, 300, 400], "rev-vdW-DF2_zero_point_change_on_adsorbing_eV": 0.06, "free_energy_of_adsorption_at_10_Pa_eV": {"rev-vdW-DF2": [-1.32, -1.07, -0.82], "r²SCAN+rVV10": [-1.66, -1.41, -1.16], "optB88-vdW": [-1.29, -1.04, -0.79], "RPBE": [-0.92, -0.66, -0.41]}, "log10_rate_constant_per_s": {"rev-vdW-DF2": [-10.0, -5.3, -2.1], "r²SCAN+rVV10": [-13.7, -8.4, -4.7], "optB88-vdW": [-9.7, -5.1, -1.9], "RPBE": [-5.7, -1.8, 0.9], "range": [8.0, 6.6, 5.6], "range_without_RPBE": [4.0, 3.3, 2.8]}}, "in_rev-vdW-DF2": {"bonded": "Al to 4 Al; H to 1 Al (×2)", "bonds_to_the_slab_Å": {"Al1–Al(s)": [2.75, 2.75, 2.89, 2.89], "H3–Al(s)": [1.7], "H4–Al(s)": [1.7]}, "own_bonds_Å": {"Al1–F2": 1.67, "Al1–H3": 1.81, "Al1–H4": 1.81}, "bader_charge_e": -1.12, "bader_charges_e": {"Al1": 1.4, "F2": -0.88, "H3": -0.82, "H4": -0.82}, "work_function_eV": {"clean": 4.22, "with_it": 4.96}, "largest_move_of_a_slab_atom_Å": 0.11, "wavenumbers_cm-1": "75 88 153 156 209 493 644 789 993 1034 1436 1508", "poses_and_their_eV_above_it_on_the_structures_mesh": [["Al to 4 Al; H to 1 Al (×2)", 0.0], ["Al to 4 Al; F to 1 Al; H to 1 Al", 0.01], ["Al to 4 Al and 1 Ni; F to 1 Al; H to 1 Al (×2)", 0.01], ["Al to 4 Al; F to 1 Al; H to 1 Al", 0.02], ["Al to 3 Al; F to 1 Al; H to 1 Al", 0.12]], "structure_Å": "Al1 0.00 0.00 1.94; F2 -0.07 -0.10 3.60; H3 -0.28 1.77 1.66; H4 1.74 0.42 1.66; Al(s) -0.35 2.10 -0.01; Al(s) 2.08 0.48 -0.01; Al(s) -1.92 -0.37 0.01; Al(s) 0.39 -1.92 0.01"}, "run_times": ["a search for a fragment's poses with the learned potential PET-MAD (88 atoms): 180 s on 16 vCPUs (Intel Xeon).", "relaxations with a learned potential, and not DFT (88 atoms): 18 s on one shared H100.", "rev-vdW-DF2 relaxation of a slab, 6 runs (84 to 88 atoms): 43 to 99 s each on 16 vCPUs (AMD EPYC, Intel Xeon).", "rev-vdW-DF2 single point on a slab, with a search for lower electronic states, 4 runs (84 to 88 atoms): 25 to 516 s each on 16 vCPUs (AMD EPYC, Intel Xeon).", "r²SCAN+rVV10 single point on a slab, with a search for lower electronic states, 2 runs (84 to 88 atoms): 214 to 289 s each on 16 vCPUs (Intel Xeon).", "optB88-vdW single point on a slab, with a search for lower electronic states, 2 runs (84 to 88 atoms): 37 to 47 s each on 16 vCPUs (AMD EPYC, Intel Xeon).", "RPBE single point on a slab, with a search for lower electronic states, 2 runs (84 to 88 atoms): 30 to 58 s each on 16 vCPUs (AMD EPYC, Intel Xeon).", "rev-vdW-DF2 force constants of an adsorbate by finite differences in the DFT code (88 atoms): 461 s on 16 vCPUs (AMD EPYC)."]}